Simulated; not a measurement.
{"pair": "Se–Xe", "atomic_numbers": [34, 54], "series": ["Short-range repulsion between Se and another atom", "Short-range repulsion between Xe and another atom"], "about": "The energy of two neutral atoms as they're pushed together, over that of the separate atoms in the same method. It sets how an ion scatters and slows in plasma etching, sputtering and implantation. Each value is that of the lowest electronic state found with the nuclei at rest. A real collision can be too fast to stay in that state, and can eject electrons, and in a solid the neighbours change the last few eV.", "method": "All-electron calculations in PySCF, spin-unrestricted, with scalar relativity (spin-free X2C), Gaussian nuclei, density fitting and no spin–orbit coupling. The basis is Dyall's uncontracted all-electron triple-zeta one, to which we added even-tempered diffuse functions, and d and f functions in its gaps. It has no counterpoise correction. Of the functionals, r²SCAN is the main one, and only ωB97M-V has a term for dispersion.", "search": "At each distance r²SCAN searched the spins and the numbers of filled σ, π, δ and φ orbitals, in the like double-zeta basis, with real orbitals and the symmetry C2v. It moved one electron at a time, tried the neighbouring distances' configurations and orbitals, and tried opposite spins on the two atoms. The other methods ranked up to twelve of its configurations within 2 eV of its lowest, in that basis. Its own lowest few and each of theirs were then run in the triple-zeta basis, where each method gives its lowest. They all start from r²SCAN's orbitals, so they can miss a state that it puts higher or lacks, as where Hartree–Fock would part the two spins further, or slide into another of the same symmetry. No solution's stability was tested, so one may be a saddle point, and too high. For each free atom, up to eight within 2 eV were run in every method. A d-block atom was also run from every high-spin filling of its s and d orbitals, and of their hybrids. Under about 100 eV, Hartree–Fock then made a like search of its own for the pair, and gives the lower of its two results. MP2 and CCSD(T) weren't run on that search's states.", "correlated_methods": "CCSD(T) is unrestricted MP2 in the triple-zeta basis, plus the difference between CCSD(T) and MP2 in the double-zeta one, without its highest empty orbitals. For the pair it's the lowest over the configurations that are lowest in r²SCAN, ωB97M-V or MP2. A run with an amplitude over 0.6 has broken down, and isn't counted, for the pair or for an atom. CCSD(T) also needs the same Hartree–Fock determinant in both bases. So under 100 eV it isn't given where a jump in the difference between their MP2 correlation energies suggests otherwise, as at about 0.2% of points. MP2 and CCSD(T) correlate the outer 34 of the 88 electrons, and are given only at distances where a gap still lies between those and the rest. In MP2 tests of four heavy pairs that freeze shallow shells, that raised the repulsion by up to 4% at 20 to 110 eV, and by up to 16% at a few eV.", "formulas": "ZBL, Kr–C and Molière aren't calculations of this pair. They're the general screened Coulomb formulas that simulators of sputtering and implantation use, with the last two on Firsov's screening length, as in SDTrimSP's manual (Mutzke et al., report IPP 2019-02).", "numerical_checks": "A sample of 89 pairs was searched again, about twice as widely. Atoms with open d shells are the hardest to search, and there is one such atom in 39 of those pairs, and two in 14. Of the sample's 1845 distances, the second search was over 0.05 eV lower at 5 (at worst by 0.08 eV, for Mg–La at 2.2 Å, or 4% of its energy of 2.11 eV), and the first at 4 (at worst by 0.12 eV, for Br–Zr at 2 Å, or 7.1% of its energy of -1.67 eV). At 24 test geometries of 12 pairs, a much finer grid, exact integrals on the same density, and dropping fewer nearly dependent functions each moved r²SCAN's repulsion by at most 0.004 eV, and at most 0.7%.", "lab_check": "This sort of pair hasn't been checked against measurements, which we have only for pairs of noble gases. Pairs of noble gases missed our check against 26 curves of 14 pairs, which were fitted to the scattering of fast beams between 1954 and 1974, and mostly come from one review (Leonas, Sov. Phys. Usp. 15, 266 (1973)). At the middles of those curves, from 0.4 to 78 eV, r²SCAN's closest approach is off by a mean 5.4% (the mark was 5%, the signed mean is +3.7% and the worst 13%), CCSD(T)'s by 5.4% and the ZBL formula's by 9.7%. In its changes between pairs, of a mean 0.61 Å, r²SCAN is off by 21% (the mark was a third), with the right sign in 219 of the 222 over 0.1 Å.", "free_atoms_in_r²SCAN": {"Se": {"spin": 2, "highest_filled_level_eV": -5.98}, "Xe": {"spin": 0, "highest_filled_level_eV": -8.59}}, "energies_eV": [{"distance_Å": 0.3, "r²SCAN": 10737.4, "LDA": 10710.5, "PBE0": 10730.9, "ωB97M-V": 10737.5, "Hartree–Fock": 10750.3, "ZBL": 11142.3, "Kr–C": 10555.6, "Molière": 11226.4}, {"distance_Å": 0.35, "r²SCAN": 7314.5, "LDA": 7291.1, "PBE0": 7310.1, "ωB97M-V": 7315.2, "Hartree–Fock": 7331.4, "ZBL": 7458.6, "Kr–C": 7053.4, "Molière": 7850.3}, {"distance_Å": 0.4, "r²SCAN": 5090.3, "LDA": 5071.9, "PBE0": 5086.9, "ωB97M-V": 5091.4, "Hartree–Fock": 5104.1, "ZBL": 5168.0, "Kr–C": 4867.1, "Molière": 5660.5}, {"distance_Å": 0.45, "r²SCAN": 3591.6, "LDA": 3576.0, "PBE0": 3589.4, "ωB97M-V": 3592.9, "Hartree–Fock": 3605.4, "ZBL": 3680.9, "Kr–C": 3446.7, "Molière": 4171.5}, {"distance_Å": 0.5, "r²SCAN": 2622.9, "LDA": 2610.0, "PBE0": 2621.3, "ωB97M-V": 2624.5, "Hartree–Fock": 2635.2, "ZBL": 2681.2, "Kr–C": 2493.9, "Molière": 3123.9}, {"distance_Å": 0.6, "r²SCAN": 1505.4, "LDA": 1495.9, "PBE0": 1504.2, "ωB97M-V": 1507.4, "Hartree–Fock": 1515.5, "ZBL": 1499.0, "Kr–C": 1374.8, "Molière": 1812.4}, {"distance_Å": 0.7, "r²SCAN": 909.6, "LDA": 901.6, "PBE0": 908.8, "ωB97M-V": 910.9, "Hartree–Fock": 918.9, "ZBL": 883.3, "Kr–C": 799.1, "Molière": 1085.0}, {"distance_Å": 0.8, "r²SCAN": 554.3, "LDA": 548.0, "PBE0": 553.7, "ωB97M-V": 555.4, "Hartree–Fock": 562.0, "MP2": 555.0, "CCSD(T)": 556.3, "ZBL": 541.2, "Kr–C": 482.8, "Molière": 663.8}, {"distance_Å": 0.9, "r²SCAN": 346.8, "LDA": 341.9, "PBE0": 346.4, "ωB97M-V": 347.7, "Hartree–Fock": 352.6, "MP2": 346.7, "CCSD(T)": 347.7, "ZBL": 341.9, "Kr–C": 300.2, "Molière": 412.7}, {"distance_Å": 1.0, "r²SCAN": 225.9, "LDA": 221.9, "PBE0": 225.6, "ωB97M-V": 226.6, "Hartree–Fock": 230.6, "MP2": 225.4, "CCSD(T)": 226.4, "ZBL": 221.6, "Kr–C": 190.6, "Molière": 259.8}, {"distance_Å": 1.1, "r²SCAN": 151.9, "LDA": 148.5, "PBE0": 151.7, "ωB97M-V": 152.5, "Hartree–Fock": 156.1, "MP2": 151.4, "CCSD(T)": 152.3, "ZBL": 146.8, "Kr–C": 123.0, "Molière": 165.2}, {"distance_Å": 1.2, "r²SCAN": 103.9, "LDA": 101.0, "PBE0": 103.7, "ωB97M-V": 104.4, "Hartree–Fock": 107.7, "MP2": 103.4, "CCSD(T)": 104.3, "ZBL": 99.16, "Kr–C": 80.35, "Molière": 106.0}, {"distance_Å": 1.3, "r²SCAN": 71.33, "LDA": 68.77, "PBE0": 71.18, "ωB97M-V": 71.73, "Hartree–Fock": 74.82, "MP2": 70.87, "CCSD(T)": 71.69, "ZBL": 68.2, "Kr–C": 53.0, "Molière": 68.43}, {"distance_Å": 1.4, "r²SCAN": 48.77, "LDA": 46.53, "PBE0": 48.63, "ωB97M-V": 49.09, "Hartree–Fock": 51.9, "MP2": 48.37, "CCSD(T)": 49.1, "ZBL": 47.67, "Kr–C": 35.22, "Molière": 44.45}, {"distance_Å": 1.5, "r²SCAN": 33.06, "LDA": 31.12, "PBE0": 32.94, "ωB97M-V": 33.33, "Hartree–Fock": 35.86, "MP2": 32.74, "CCSD(T)": 33.38, "ZBL": 33.83, "Kr–C": 23.56, "Molière": 29.02}, {"distance_Å": 1.6, "r²SCAN": 22.2, "LDA": 20.51, "PBE0": 22.09, "ωB97M-V": 22.42, "Hartree–Fock": 24.71, "MP2": 21.96, "CCSD(T)": 22.5, "ZBL": 24.33, "Kr–C": 15.84, "Molière": 19.03}, {"distance_Å": 1.8, "r²SCAN": 9.682, "LDA": 8.351, "PBE0": 9.6, "ωB97M-V": 9.851, "Hartree–Fock": 11.78, "MP2": 9.573, "CCSD(T)": 9.971, "ZBL": 13.04, "Kr–C": 7.25, "Molière": 8.281}, {"distance_Å": 2.0, "r²SCAN": 4.049, "LDA": 2.93, "PBE0": 3.984, "ωB97M-V": 4.17, "Hartree–Fock": 5.877, "MP2": 4.029, "CCSD(T)": 4.31, "ZBL": 7.269, "Kr–C": 3.363, "Molière": 3.647}, {"distance_Å": 2.2, "r²SCAN": 1.699, "LDA": 0.711, "PBE0": 1.645, "ωB97M-V": 1.771, "Hartree–Fock": 3.327, "MP2": 1.736, "CCSD(T)": 1.913, "ZBL": 4.178, "Kr–C": 1.576, "Molière": 1.623}, {"distance_Å": 2.4, "r²SCAN": 0.873, "LDA": -0.023, "PBE0": 0.825, "ωB97M-V": 0.889, "Hartree–Fock": 2.315, "MP2": 0.946, "CCSD(T)": 1.025, "ZBL": 2.459, "Kr–C": 0.745, "Molière": 0.728}, {"distance_Å": 2.6, "r²SCAN": 0.724, "LDA": -0.096, "PBE0": 0.675, "ωB97M-V": 0.679, "Hartree–Fock": 1.812, "MP2": 0.812, "CCSD(T)": 0.8, "ZBL": 1.473, "Kr–C": 0.355, "Molière": 0.329}, {"distance_Å": 2.8, "r²SCAN": 0.432, "LDA": 0.017, "PBE0": 0.452, "ωB97M-V": 0.533, "Hartree–Fock": 1.062, "MP2": 0.554, "CCSD(T)": 0.614, "ZBL": 0.894, "Kr–C": 0.17, "Molière": 0.149}, {"distance_Å": 3.0, "r²SCAN": 0.177, "LDA": -0.142, "PBE0": 0.199, "ωB97M-V": 0.235, "Hartree–Fock": 0.619, "MP2": 0.26, "CCSD(T)": 0.302, "ZBL": 0.548, "Kr–C": 0.082, "Molière": 0.068}, {"distance_Å": 3.25, "r²SCAN": 0.037, "LDA": -0.184, "PBE0": 0.06, "ωB97M-V": 0.058, "Hartree–Fock": 0.312, "MP2": 0.082, "CCSD(T)": 0.11, "ZBL": 0.301, "Kr–C": 0.033, "Molière": 0.026}, {"distance_Å": 3.5, "r²SCAN": -0.013, "LDA": -0.159, "PBE0": 0.008, "ωB97M-V": -0.01, "Hartree–Fock": 0.155, "MP2": 0.008, "CCSD(T)": 0.026, "ZBL": 0.167, "Kr–C": 0.013, "Molière": 0.01}], "closest_approach": {"about": "The turning point of a head-on collision with that energy in the centre-of-mass frame, by interpolating each method's energies.", "values": [{"energy_eV": 1, "distance_Å": {"r²SCAN": 2.341, "LDA": 2.158, "PBE0": 2.326, "ωB97M-V": 2.353, "Hartree–Fock": 2.822, "MP2": 2.367, "CCSD(T)": 2.414, "ZBL": 2.755, "Kr–C": 2.321, "Molière": 2.321}, "formulas'_errors_in_%_of_r²SCAN's_distance": {"ZBL": 17.7, "Kr–C": -0.8, "Molière": -0.9}, "of_the_methods_but_Hartree–Fock": {"spread_in_%_of_r²SCAN's_distance": 11.0, "against_ZBL": "all stop the atoms closer together"}}, {"energy_eV": 3, "distance_Å": {"r²SCAN": 2.067, "LDA": 1.996, "PBE0": 2.063, "ωB97M-V": 2.075, "Hartree–Fock": 2.249, "MP2": 2.067, "CCSD(T)": 2.086, "ZBL": 2.324, "Kr–C": 2.03, "Molière": 2.048}, "formulas'_errors_in_%_of_r²SCAN's_distance": {"ZBL": 12.4, "Kr–C": -1.8, "Molière": -0.9}, "of_the_methods_but_Hartree–Fock": {"spread_in_%_of_r²SCAN's_distance": 4.4, "against_ZBL": "all stop the atoms closer together"}}, {"energy_eV": 10, "distance_Å": {"r²SCAN": 1.792, "LDA": 1.762, "PBE0": 1.79, "ωB97M-V": 1.796, "Hartree–Fock": 1.845, "MP2": 1.79, "CCSD(T)": 1.799, "ZBL": 1.889, "Kr–C": 1.717, "Molière": 1.754}, "formulas'_errors_in_%_of_r²SCAN's_distance": {"ZBL": 5.4, "Kr–C": -4.2, "Molière": -2.1}, "of_the_methods_but_Hartree–Fock": {"spread_in_%_of_r²SCAN's_distance": 2.1, "against_ZBL": "all stop the atoms closer together"}}, {"energy_eV": 30, "distance_Å": {"r²SCAN": 1.525, "LDA": 1.509, "PBE0": 1.524, "ωB97M-V": 1.527, "Hartree–Fock": 1.548, "MP2": 1.522, "CCSD(T)": 1.527, "ZBL": 1.536, "Kr–C": 1.44, "Molière": 1.492}, "formulas'_errors_in_%_of_r²SCAN's_distance": {"ZBL": 0.7, "Kr–C": -5.6, "Molière": -2.1}, "of_the_methods_but_Hartree–Fock": {"spread_in_%_of_r²SCAN's_distance": 1.2, "against_ZBL": "all stop the atoms closer together"}}, {"energy_eV": 100, "distance_Å": {"r²SCAN": 1.21, "LDA": 1.203, "PBE0": 1.21, "ωB97M-V": 1.211, "Hartree–Fock": 1.22, "MP2": 1.209, "CCSD(T)": 1.211, "ZBL": 1.198, "Kr–C": 1.148, "Molière": 1.213}, "formulas'_errors_in_%_of_r²SCAN's_distance": {"ZBL": -1.0, "Kr–C": -5.1, "Molière": 0.3}, "of_the_methods_but_Hartree–Fock": {"spread_in_%_of_r²SCAN's_distance": 0.7, "against_ZBL": "all stop the atoms farther apart"}}, {"energy_eV": 300, "distance_Å": {"r²SCAN": 0.933, "LDA": 0.929, "PBE0": 0.933, "ωB97M-V": 0.934, "Hartree–Fock": 0.937, "MP2": 0.933, "CCSD(T)": 0.933, "ZBL": 0.93, "Kr–C": 0.9, "Molière": 0.969}, "formulas'_errors_in_%_of_r²SCAN's_distance": {"ZBL": -0.4, "Kr–C": -3.5, "Molière": 3.8}, "of_the_methods_but_Hartree–Fock": {"spread_in_%_of_r²SCAN's_distance": 0.4, "against_ZBL": "they disagree on the sign"}}, {"energy_eV": 1000, "distance_Å": {"r²SCAN": 0.681, "LDA": 0.679, "PBE0": 0.681, "ωB97M-V": 0.681, "Hartree–Fock": 0.683, "ZBL": 0.676, "Kr–C": 0.658, "Molière": 0.716}, "formulas'_errors_in_%_of_r²SCAN's_distance": {"ZBL": -0.8, "Kr–C": -3.4, "Molière": 5.2}, "of_the_methods_but_Hartree–Fock": {"spread_in_%_of_r²SCAN's_distance": 0.3, "against_ZBL": "all stop the atoms farther apart"}}, {"energy_eV": 3000, "distance_Å": {"r²SCAN": 0.4781, "LDA": 0.4773, "PBE0": 0.478, "ωB97M-V": 0.4781, "Hartree–Fock": 0.4788, "ZBL": 0.4819, "Kr–C": 0.4711, "Molière": 0.507}, "formulas'_errors_in_%_of_r²SCAN's_distance": {"ZBL": 0.8, "Kr–C": -1.5, "Molière": 6.1}, "of_the_methods_but_Hartree–Fock": {"spread_in_%_of_r²SCAN's_distance": 0.2, "against_ZBL": "all stop the atoms closer together"}}]}, "momentum_transfer_cross_section": {"about": "The classical scattering integral of 1 − cos θ over the impact area, at that energy in the centre-of-mass frame, by our own quadrature. A calculated curve counts only where it's positive, so the pair's attraction is left out. The nuclear stopping is the energy that the moving atom loses to one at rest, integrated over the impact area, and so is that area times half its loss in a head-on collision. It's for the elements' mean masses, and leaves out electronic stopping.", "values": [{"energy_eV": 100, "area_Å²": {"r²SCAN": 5.35, "LDA": 5.29, "PBE0": 5.34, "ωB97M-V": 5.36, "Hartree–Fock": 5.43, "MP2": 5.33, "CCSD(T)": 5.35, "ZBL": 5.23, "Kr–C": 4.76, "Molière": 5.24}, "formulas'_errors_in_%_of_r²SCAN's_area": {"ZBL": -2.2, "Kr–C": -11.0, "Molière": -2.1}, "nuclear_stopping": {"Se on Xe": {"energy_in_the_laboratory_eV": 160, "eV_Å²": {"r²SCAN": 402.0, "ZBL": 393.0}}, "Xe on Se": {"energy_in_the_laboratory_eV": 266, "eV_Å²": {"r²SCAN": 668.0, "ZBL": 653.0}}}}, {"energy_eV": 300, "area_Å²": {"r²SCAN": 3.28, "LDA": 3.26, "PBE0": 3.28, "ωB97M-V": 3.29, "Hartree–Fock": 3.31, "MP2": 3.28, "CCSD(T)": 3.28, "ZBL": 3.22, "Kr–C": 3.01, "Molière": 3.44}, "formulas'_errors_in_%_of_r²SCAN's_area": {"ZBL": -1.9, "Kr–C": -8.3, "Molière": 4.7}, "nuclear_stopping": {"Se on Xe": {"energy_in_the_laboratory_eV": 480, "eV_Å²": {"r²SCAN": 739.0, "ZBL": 725.0}}, "Xe on Se": {"energy_in_the_laboratory_eV": 799, "eV_Å²": {"r²SCAN": 1230.0, "ZBL": 1210.0}}}}, {"energy_eV": 1000, "area_Å²": {"r²SCAN": 1.79, "LDA": 1.78, "PBE0": 1.79, "ωB97M-V": 1.79, "Hartree–Fock": 1.8, "ZBL": 1.76, "Kr–C": 1.67, "Molière": 1.97}, "formulas'_errors_in_%_of_r²SCAN's_area": {"ZBL": -1.5, "Kr–C": -6.8, "Molière": 10.0}, "nuclear_stopping": {"Se on Xe": {"energy_in_the_laboratory_eV": 1601, "eV_Å²": {"r²SCAN": 1340.0, "ZBL": 1320.0}}, "Xe on Se": {"energy_in_the_laboratory_eV": 2663, "eV_Å²": {"r²SCAN": 2230.0, "ZBL": 2200.0}}}}, {"energy_eV": 3000, "area_Å²": {"r²SCAN": 0.932, "LDA": 0.929, "PBE0": 0.931, "ωB97M-V": 0.932, "Hartree–Fock": 0.935, "ZBL": 0.934, "Kr–C": 0.89, "Molière": 1.05}, "formulas'_errors_in_%_of_r²SCAN's_area": {"ZBL": 0.2, "Kr–C": -4.5, "Molière": 12.7}, "nuclear_stopping": {"Se on Xe": {"energy_in_the_laboratory_eV": 4804, "eV_Å²": {"r²SCAN": 2100.0, "ZBL": 2100.0}}, "Xe on Se": {"energy_in_the_laboratory_eV": 7988, "eV_Å²": {"r²SCAN": 3490.0, "ZBL": 3500.0}}}}]}, "electronic_states": {"about": "In r²SCAN. The screening is the energy as a share of the bare nuclei's repulsion. The spin is the excess of electrons with one spin over those with the other, or 2S. Where S² is well over S(S + 1), the determinant mixes several spin states, and its spin needn't be the true ground state's. Other methods' spins are given where their lowest configuration's differs. A dipole is positive if the second atom's end is. The next configuration's energy is over the lowest's, and is given only where one that was run lies within 1 eV. It has to differ in its numbers of σ, π, δ or φ electrons, or of doubly filled orbitals.", "values": [{"distance_Å": 0.3, "screening": 0.122, "electrons": "32 σ, 38 π, 14 δ, 4 φ", "spin": 4, "S²": 6.02, "highest_filled_level_eV": -3.84, "dipole_D": -3.15, "next_configuration_eV": 0.59, "starts_tried": 21}, {"distance_Å": 0.35, "screening": 0.0968, "electrons": "32 σ, 36 π, 16 δ, 4 φ", "spin": 0, "S²": 0.0, "highest_filled_level_eV": -2.12, "dipole_D": 1.06, "spin_in_other_methods": {"Hartree–Fock": 2}, "next_configuration_eV": 0.23, "starts_tried": 17}, {"distance_Å": 0.4, "screening": 0.077, "electrons": "34 σ, 36 π, 14 δ, 4 φ", "spin": 2, "S²": 2.01, "highest_filled_level_eV": -2.91, "dipole_D": -1.64, "next_configuration_eV": 0.21, "starts_tried": 26}, {"distance_Å": 0.45, "screening": 0.0611, "electrons": "34 σ, 36 π, 14 δ, 4 φ", "spin": 0, "S²": 1.0, "highest_filled_level_eV": -3.03, "dipole_D": -2.33, "spin_in_other_methods": {"LDA": 2, "PBE0": 2, "ωB97M-V": 2, "Hartree–Fock": 2}, "starts_tried": 29}, {"distance_Å": 0.5, "screening": 0.0496, "electrons": "35 σ, 36 π, 15 δ, 2 φ", "spin": 4, "S²": 6.01, "highest_filled_level_eV": -3.4, "dipole_D": -0.24, "spin_in_other_methods": {"Hartree–Fock": 6}, "next_configuration_eV": 0.1, "starts_tried": 30}, {"distance_Å": 0.6, "screening": 0.0342, "electrons": "36 σ, 38 π, 14 δ", "spin": 4, "S²": 6.01, "highest_filled_level_eV": -4.13, "dipole_D": -0.01, "starts_tried": 23}, {"distance_Å": 0.7, "screening": 0.0241, "electrons": "36 σ, 40 π, 12 δ", "spin": 0, "S²": 0.0, "highest_filled_level_eV": -3.72, "dipole_D": -0.81, "spin_in_other_methods": {"Hartree–Fock": 4}, "next_configuration_eV": 0.18, "starts_tried": 22}, {"distance_Å": 0.8, "screening": 0.0168, "electrons": "36 σ, 40 π, 12 δ", "spin": 0, "S²": 0.0, "highest_filled_level_eV": -3.74, "dipole_D": -0.37, "starts_tried": 15}, {"distance_Å": 0.9, "screening": 0.0118, "electrons": "36 σ, 40 π, 12 δ", "spin": 0, "S²": 0.0, "highest_filled_level_eV": -3.89, "dipole_D": 0.23, "starts_tried": 11}, {"distance_Å": 1.0, "screening": 0.00854, "electrons": "36 σ, 40 π, 12 δ", "spin": 0, "S²": 0.0, "highest_filled_level_eV": -4.08, "dipole_D": 0.58, "starts_tried": 11}, {"distance_Å": 1.1, "screening": 0.00632, "electrons": "36 σ, 40 π, 12 δ", "spin": 0, "S²": 0.0, "highest_filled_level_eV": -4.24, "dipole_D": 0.71, "starts_tried": 6}, {"distance_Å": 1.2, "screening": 0.00472, "electrons": "36 σ, 40 π, 12 δ", "spin": 0, "S²": 0.0, "highest_filled_level_eV": -4.38, "dipole_D": 0.81, "starts_tried": 5}, {"distance_Å": 1.3, "screening": 0.00351, "electrons": "36 σ, 40 π, 12 δ", "spin": 0, "S²": 0.0, "highest_filled_level_eV": -4.51, "dipole_D": 0.99, "starts_tried": 5}, {"distance_Å": 1.4, "screening": 0.00258, "electrons": "36 σ, 40 π, 12 δ", "spin": 0, "S²": 0.0, "highest_filled_level_eV": -4.63, "dipole_D": 1.26, "starts_tried": 5}, {"distance_Å": 1.5, "screening": 0.00188, "electrons": "36 σ, 40 π, 12 δ", "spin": 0, "S²": 0.0, "highest_filled_level_eV": -4.75, "dipole_D": 1.59, "starts_tried": 5}, {"distance_Å": 1.6, "screening": 0.00134, "electrons": "36 σ, 40 π, 12 δ", "spin": 0, "S²": 0.0, "highest_filled_level_eV": -4.87, "dipole_D": 1.94, "starts_tried": 5}, {"distance_Å": 1.8, "screening": 0.000659, "electrons": "36 σ, 40 π, 12 δ", "spin": 0, "S²": 0.0, "highest_filled_level_eV": -5.08, "dipole_D": 2.6, "starts_tried": 5}, {"distance_Å": 2.0, "screening": 0.000306, "electrons": "36 σ, 40 π, 12 δ", "spin": 0, "S²": 0.0, "highest_filled_level_eV": -5.22, "dipole_D": 3.12, "starts_tried": 6}, {"distance_Å": 2.2, "screening": 0.000141, "electrons": "36 σ, 40 π, 12 δ", "spin": 0, "S²": 0.0, "highest_filled_level_eV": -5.3, "dipole_D": 3.44, "starts_tried": 7}, {"distance_Å": 2.4, "screening": 7.93e-05, "electrons": "36 σ, 40 π, 12 δ", "spin": 0, "S²": 0.0, "highest_filled_level_eV": -5.37, "dipole_D": 3.57, "starts_tried": 7}, {"distance_Å": 2.6, "screening": 7.12e-05, "electrons": "36 σ, 40 π, 12 δ", "spin": 0, "S²": 0.0, "highest_filled_level_eV": -5.45, "dipole_D": 3.52, "spin_in_other_methods": {"Hartree–Fock": 2}, "next_configuration_eV": 0.22, "starts_tried": 9}, {"distance_Å": 2.8, "screening": 4.57e-05, "electrons": "37 σ, 39 π, 12 δ", "spin": 2, "S²": 2.01, "highest_filled_level_eV": -5.58, "dipole_D": 1.61, "next_configuration_eV": 0.42, "starts_tried": 11}, {"distance_Å": 3.0, "screening": 2.01e-05, "electrons": "37 σ, 39 π, 12 δ", "spin": 2, "S²": 2.01, "highest_filled_level_eV": -5.66, "dipole_D": 1.29, "next_configuration_eV": 0.69, "starts_tried": 11}, {"distance_Å": 3.25, "screening": 4.55e-06, "electrons": "37 σ, 39 π, 12 δ", "spin": 2, "S²": 2.01, "highest_filled_level_eV": -5.76, "dipole_D": 0.91, "next_configuration_eV": 0.38, "starts_tried": 12}, {"distance_Å": 3.5, "screening": -1.68e-06, "electrons": "37 σ, 39 π, 12 δ", "spin": 2, "S²": 2.01, "highest_filled_level_eV": -5.84, "dipole_D": 0.61, "next_configuration_eV": 0.2, "starts_tried": 12}]}, "convergence_with_the_basis": [{"distance_Å": 0.5, "r²SCAN_eV": {"double_zeta": 2654.8, "triple_zeta": 2622.9, "quadruple_zeta": 2615.9}, "triple_over_quadruple_in_%": 0.3}, {"distance_Å": 0.9, "r²SCAN_eV": {"double_zeta": 349.9, "triple_zeta": 346.8, "quadruple_zeta": 345.9}, "triple_over_quadruple_in_%": 0.3}, {"distance_Å": 1.5, "r²SCAN_eV": {"double_zeta": 33.34, "triple_zeta": 33.06, "quadruple_zeta": 32.95}, "triple_over_quadruple_in_%": 0.3}, {"distance_Å": 2.0, "r²SCAN_eV": {"double_zeta": 4.092, "triple_zeta": 4.049, "quadruple_zeta": 4.01}, "triple_over_quadruple_in_%": 1.0}], "against_VASP": {"about": "How close VASP's PAW files can come. These are other runs than those above: r²SCAN without spin and with Fermi smearing of 0.3 eV, for the pair and its atoms, so that both codes treat spin and occupations alike. The values are free energies. VASP had its PBE-made files, a cubic box of 11 Å and the stated cutoff. Its error is against PySCF with all electrons, and includes those of its frozen cores, its overlapping spheres, its cutoff and its box, and that of PySCF's basis. The box's reached 3.5% in tests with Cs, at 3 eV. VASP's error is given as a percentage only where the all-electron repulsion is over 3 eV. A null is a run that didn't converge or finish, as VASP's may not where its spheres overlap far.", "values": [{"distance_Å": 1.0, "all_electrons_eV": 225.6, "VASP_eV": {"Se and Xe at 400 eV": 190.7, "Se_sv_GW and Xe_sv_GW at 900 eV": 263.3}, "error_in_%": {"Se and Xe at 400 eV": -15.5, "Se_sv_GW and Xe_sv_GW at 900 eV": 16.7}}, {"distance_Å": 1.1, "all_electrons_eV": 151.7, "VASP_eV": {"Se and Xe at 400 eV": 140.5, "Se_sv_GW and Xe_sv_GW at 900 eV": 165.8}, "error_in_%": {"Se and Xe at 400 eV": -7.4, "Se_sv_GW and Xe_sv_GW at 900 eV": 9.3}}, {"distance_Å": 1.2, "all_electrons_eV": 103.7, "VASP_eV": {"Se and Xe at 400 eV": 101.9, "Se_sv_GW and Xe_sv_GW at 900 eV": 108.9}, "error_in_%": {"Se and Xe at 400 eV": -1.7, "Se_sv_GW and Xe_sv_GW at 900 eV": 5.0}}, {"distance_Å": 1.3, "all_electrons_eV": 71.13, "VASP_eV": {"Se and Xe at 400 eV": 72.75, "Se_sv_GW and Xe_sv_GW at 900 eV": 73.01}, "error_in_%": {"Se and Xe at 400 eV": 2.3, "Se_sv_GW and Xe_sv_GW at 900 eV": 2.6}}, {"distance_Å": 1.4, "all_electrons_eV": 48.57, "VASP_eV": {"Se and Xe at 400 eV": 51.04, "Se_sv_GW and Xe_sv_GW at 900 eV": 49.18}, "error_in_%": {"Se and Xe at 400 eV": 5.1, "Se_sv_GW and Xe_sv_GW at 900 eV": 1.3}}, {"distance_Å": 1.5, "all_electrons_eV": 32.86, "VASP_eV": {"Se and Xe at 400 eV": 35.2, "Se_sv_GW and Xe_sv_GW at 900 eV": 33.03}, "error_in_%": {"Se and Xe at 400 eV": 7.1, "Se_sv_GW and Xe_sv_GW at 900 eV": 0.5}}, {"distance_Å": 1.6, "all_electrons_eV": 22.0, "VASP_eV": {"Se and Xe at 400 eV": 23.88, "Se_sv_GW and Xe_sv_GW at 900 eV": 22.02}, "error_in_%": {"Se and Xe at 400 eV": 8.6, "Se_sv_GW and Xe_sv_GW at 900 eV": 0.1}}, {"distance_Å": 1.8, "all_electrons_eV": 9.482, "VASP_eV": {"Se and Xe at 400 eV": 10.5, "Se_sv_GW and Xe_sv_GW at 900 eV": 9.45}, "error_in_%": {"Se and Xe at 400 eV": 10.7, "Se_sv_GW and Xe_sv_GW at 900 eV": -0.3}}, {"distance_Å": 2.0, "all_electrons_eV": 3.847, "VASP_eV": {"Se and Xe at 400 eV": 4.357, "Se_sv_GW and Xe_sv_GW at 900 eV": 3.814}, "error_in_%": {"Se and Xe at 400 eV": 13.3, "Se_sv_GW and Xe_sv_GW at 900 eV": -0.9}}, {"distance_Å": 2.2, "all_electrons_eV": 1.483, "VASP_eV": {"Se and Xe at 400 eV": 1.738, "Se_sv_GW and Xe_sv_GW at 900 eV": 1.453}}]}, "run_times": ["a free atom's levels in PySCF, in r²SCAN and then Hartree–Fock, to choose its frozen core, 2 runs (1 atoms): 4 to 7 s each on 16 vCPUs (AMD EPYC).", "all-electron runs of a free atom in PySCF: a search of its configurations in r²SCAN, and then LDA, PBE0, ωB97M-V, Hartree–Fock, MP2 and CCSD(T), 2 runs (1 atoms): 25 to 33 s each on 16 vCPUs (AMD EPYC).", "all-electron runs of the pair at each distance in PySCF: a search of its configurations in r²SCAN, and then LDA, PBE0, ωB97M-V, Hartree–Fock, MP2 and CCSD(T) (2 atoms): 5,803 s on 32 vCPUs (Intel Xeon).", "a search of the pair's configurations, in all-electron Hartree–Fock in PySCF (2 atoms): 823 s on 16 vCPUs (Intel Xeon).", "all-electron r²SCAN single points without spin in PySCF, of the pair and its atoms (2 atoms): 100 s on 16 vCPUs (AMD EPYC)."]}